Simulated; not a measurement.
{"formula": "YSc4In5", "space_group": "P4/mmm", "property": "relaxed structure and formation energy", "method": {"name": "r²SCAN", "program": "dft", "known_error": "On alloys and other crystals with few anions or none in our tests, it missed measured formation enthalpies by 0.05 eV per atom and volumes by 1.5% on average. Its competing phases and elements may have used any of our builds. Put on one zero, their energies agreed within 0.13 meV per atom in nine of ten, but about one magnetic run in fifty ended in another state."}, "notes": ["A learned potential took the relaxation's first steps, and DFT finished it. No distortion of lower symmetry was looked for, except any that an order of spins or orbitals brings, so the crystal may be unstable against one.", "The hull is built from a list of measured and predicted phases of these elements, in the same method. Most of those were relaxed by a learned potential and then loosely by DFT, which in a few left the potential's cell as it was.", "In our tests the cohesive energies of 22 transition metals missed by 0.4 eV per atom on average, and a compound carries its elements' errors in proportion.", "The states at the Fermi level are averaged over about 0.1 eV.", "A label such as Sc1 counts that element's sites, in the structure's order.", "The formation energy is relative to hcp Y (ferromagnetic in r²SCAN, unlike the real metal; the moments lower that metal by about 40 meV per Y atom), hcp Sc (ferromagnetic in r²SCAN, unlike the real metal; the moments lower that metal by about 40 meV per Sc atom) and tetragonal In.", "Our list of phases has no other structure of this formula, so none was compared.", "r²SCAN can give a metal moments that are too large, or that the real one lacks, and can choose the wrong order."], "caution": "Some of these results are doubtful; see the notes after them.", "structure": {"cell": {"a": 3.261, "c": 21.684}, "sites": [["Y", "1a", 0, 0, 0], ["Sc", "2g", 0, 0, 0.2055], ["Sc", "2g", 0, 0, 0.4018], ["In", "1d", 0.5, 0.5, 0.5], ["In", "2h", 0.5, 0.5, 0.1077], ["In", "2h", 0.5, 0.5, 0.3036]], "relaxed_in": "r²SCAN", "before_relaxation": {"source": "a calculated one from the Alexandria database", "space_group": "P4/mmm", "cell": {"a": 3.315, "c": 21.181}, "sites": [["Y", "1a", 0, 0, 0], ["Sc", "2g", 0, 0, 0.2058], ["Sc", "2g", 0, 0, 0.4019], ["In", "1d", 0.5, 0.5, 0.5], ["In", "2h", 0.5, 0.5, 0.1083], ["In", "2h", 0.5, 0.5, 0.3041]]}}, "values": {"formation_energy_eV_per_atom": -0.554, "energy_above_hull_meV_per_atom": 15, "cohesive_energy_eV_per_atom": 3.78, "band_gap_eV": 0.0, "states_at_fermi_level_per_eV_per_atom": 0.57, "unenhanced_sommerfeld_coefficient_mJ_per_K2_per_mol_of_atoms": 1.34, "density_g_per_cm3": 6.07, "volume_Å3_per_atom": 23.06, "magnetic_order": "antiferromagnetic", "kind_of_order_is_decided_in_this_method": false, "net_moment_μB_per_formula_unit": 0.0, "dimensions_of_bonding": 3, "is_polar": false, "nearest_neighbours_Å": {"Sc–In": 3.13, "Y–Y": 3.26}, "neighbours": {"Y": "4 Y at 3.26 Å and 8 In at 3.28 Å [cuboctahedron]", "Sc1": "8 In (4 at 3.13 and 4 at 3.14 Å) and 4 Sc at 3.26 Å [cuboctahedron]", "Sc2": "8 In at 3.14 Å and 4 Sc at 3.26 Å [cuboctahedron]", "In1": "8 Sc at 3.14 Å and 4 In at 3.26 Å [cuboctahedron]", "In2": "4 Sc at 3.13 Å, 4 In at 3.26 Å and 4 Y at 3.28 Å [cuboctahedron]", "In3": "8 Sc at 3.14 Å and 4 In at 3.26 Å [cuboctahedron]"}, "lowest_mixture_of_other_formulas": [{"formula": "ScIn", "space_group": "P4/mmm", "share_of_atoms": 0.629, "formation_energy_eV_per_atom": -0.556, "structure_is_from": "the Materials Project"}, {"formula": "Y2Sc3In4", "space_group": "Pnma", "share_of_atoms": 0.257, "formation_energy_eV_per_atom": -0.575, "structure_is_by_analogy": true}, {"formula": "Y3In5", "space_group": "Pnma", "share_of_atoms": 0.114, "formation_energy_eV_per_atom": -0.621, "structure_is_from": "the Materials Project"}], "energy_above_that_mixture_meV_per_atom": 15}, "notes_on_the_results": {"notes": ["The relaxed crystal is itself among the listed phases, one from Alexandria.", "The magnetic order is undecided, since the lowest states are too close to rank with confidence."]}, "run_times": {"relaxation_and_ground_state": ["The learned potential PET-MAD, first guess at the structure, which DFT may not use (10 atoms): 18 s on 4 vCPUs (AMD EPYC).", "r²SCAN single point, 15 runs (10 atoms): from 12 s (196 k-points, light settings) to 31 s (196 k-points, spin-polarised, light settings) on 4 vCPUs (AMD EPYC), summing to 5.3 min.", "r²SCAN single point, 28 runs (spin-polarised): from 8 s (20 atoms, 98 k-points, light settings) to 43 s (40 atoms, 64 k-points, light settings) on 16 vCPUs, summing to 7.6 min.", "r²SCAN relaxation, 9 runs (spin-polarised): from 21 s (10 atoms, 162 k-points, 6 steps) to 64 s (20 atoms, 256 k-points, 5 steps) on 16 vCPUs, summing to 5.4 min.", "r²SCAN single point with band energies (20 atoms, 256 k-points, bands at 86 k-points, spin-polarised): 41 s on 16 vCPUs (AMD EPYC).", "Together these used 4.0 vCPU-hours."]}}